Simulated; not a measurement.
{"formula": "Eu2GeB2O8", "space_group": "Pbcn", "property": "surface energy and band edges", "of": {"face": "(1 1 0)", "termination": "O (out of GeO2), with GeO (out of GeO2) at 0.49 Å and BO at 0.89 Å beneath it as cut"}, "method": {"name": "r²SCAN on a slab", "program": "dft", "known_error": "Magnets with a gap are untested, and on ten faces of other crystals ionisation energies were on average 0.8 eV too low in r²SCAN and 0.4 eV off in HSE06, and up to 1.7 and 1.1 too low."}, "notes": ["The cut parts groups that share a corner in the crystal, and leaves the bridging O on only one of them. Such a face may bond again in a way that wasn't found, and lie much lower.", "The slab was started in the crystal's magnetic order, and no other was tried at the face.", "Its f electrons can settle in other orbitals than the crystal's, which isn't checked directly. In our tests that moved a metal's surface energy by about 0.1 J/m², and made an oxide's far too high.", "The moments are sizes, for each element's outermost atoms, however deep those lie. Each is within a sphere whose radius is about 0.4 of its atom's shortest bond, so a change in that bond at the face changes the value by that alone.", "The cut isn't flat, but goes round some atoms.", "The cut breaks 8.9 Eu–O (2.43 to 2.46 Å), 3.0 B–O (1.49 Å) and 3.0 Ge–O (1.78 Å) bonds per nm², for the two new faces together.", "The slab's atoms weren't shaken in DFT, so any distortion that orders the orbitals at the face may have been missed. In our tests with a U on six faces whose ions have a choice of orbitals, shaking lowered two surface energies, by 12 and 23%.", "The slab is bare and stoichiometric. A learned potential (PET-OMat) chose its cut and starting positions, from which r²SCAN relaxed it, with its middle held. A reconstruction may have been missed.", "The remaining notes are on the crystal's structure and ground state.", "r²SCAN puts Eu's filled 4f levels too high, which narrows the gap of a compound of divalent Eu or closes it, and its volume can be 5% too small. It also binds trivalent Eu too weakly, by about 0.6 eV for each Eu atom beyond its usual error, in our test against measurement.", "Beside the open 4f shell of trivalent Ce, Eu or Yb, the gap in r²SCAN usually opens at the 4f levels, and was 4 to 8 times too narrow in our tests on five oxides.", "r²SCAN can choose the wrong magnetic order, or give one to a crystal that really has none."], "caution": "Some of these results are doubtful; see the notes after them.", "values": {"surface_energy_J_per_m2": 1.08, "ionisation_energy_eV": 7.34, "electron_affinity_eV": 7.03, "gap_at_face_eV": 0.3, "tensile_surface_stress_averaged_over_directions_N_per_m": 0.9, "outer_atoms_move_out_from_slab_middle_A": {"O": 0.29}, "moment_within_spheres_of_topmost_atoms_μB": {"Eu": 6.01}, "their_moment_within_spheres_in_the_crystal_μB": {"Eu": 5.97}}, "structure": {"cell": {"a": 13.538, "b": 4.449, "c": 9.417}, "sites": [["Eu", "8d", 0.1405, 0.036, 0.0273], ["Ge", "4c", 0, 0.5769, 0.25], ["B", "8d", 0.2007, 0.4681, 0.2954], ["O", "8d", 0.0049, 0.2036, 0.9012], ["O", "8d", 0.1064, 0.3457, 0.2339], ["O", "8d", 0.1938, 0.4624, 0.4481], ["O", "8d", 0.2172, 0.2221, 0.74]], "relaxed_in": "r²SCAN", "starting_structure": "a measured one from the Crystallography Open Database", "slab": {"atoms": 260, "thickness_A": 21.1, "surface_cell": {"a": 9.42, "b": 14.25, "gamma": 90.0}}}, "ground_state": {"method": "r²SCAN", "program": "dft", "energy_above_hull_meV_per_atom": 9, "magnetic_order": "ferromagnetic"}, "notes_on_the_results": {"notes": ["Relaxing moves O atoms by up to 1.4 Å, so the values are of a face that has rearranged, and may no longer end as it was cut.", "HSE06 wasn't run on this slab, and so gives no band edges, but it gives the crystal a gap of 3.14 eV.", "The remaining notes are on the crystal's structure and ground state.", "Its Eu has a moment of about 6 μB, which marks it as trivalent, or nearly so. The real trivalent ion has no moment in its ground state, since its orbital moment, which is left out here, cancels its spin. r²SCAN also puts its one empty majority-spin 4f level at or just above the Fermi level, which closes any real gap or makes it far too narrow."]}, "run_times": {"this_property": ["The learned potential PET-OMat, first guess at the structure, which DFT may not use (52 atoms): 13 s on 4 vCPUs (AMD EPYC).", "The learned potential PET-OMat, screening and relaxations of candidate slabs, 6 runs: from 10 s (at most 96 atoms) to 17 min (at most 200 atoms, 11 faces) on 16 vCPUs, summing to 27 min.", "r²SCAN relaxation in a fixed cell, 6 runs (spin-polarised, cell with vacuum): from 1.9 min (52 atoms, 15 k-points, 8 steps) to 20 min (260 atoms, 6 k-points, 6 steps) on 16 vCPUs (Intel Xeon), summing to 57 min.", "r²SCAN relaxation in a fixed cell (156 atoms, 27 k-points, spin-polarised, cell with vacuum, 8 steps): 22 min on 32 vCPUs (Intel Xeon).", "r²SCAN single point, 10 runs (spin-polarised): from 43 s (52 atoms, 8 k-points, cell with vacuum) to 13 min (104 atoms, 52 k-points, cell with vacuum) on 16 vCPUs, summing to 47 min.", "r²SCAN single point (156 atoms, 52 k-points, spin-polarised, cell with vacuum): 21 min on 32 vCPUs (Intel Xeon).", "r²SCAN single point with band energies, 4 runs (spin-polarised): from 24 s (52 atoms, 20 k-points, bands at 1 k-point) to 19 min (260 atoms, 6 k-points, bands at 12 k-points, cell with vacuum) on 16 vCPUs (Intel Xeon), summing to 29 min.", "r²SCAN single point with band energies (156 atoms, 52 k-points, bands at 26 k-points, spin-polarised, cell with vacuum): 40 min on 32 vCPUs (Intel Xeon).", "HSE06 single point with band energies (52 atoms, 20 k-points, bands at 3 k-points, spin-polarised): 2.9 min on 32 vCPUs (Intel Xeon).", "HSE06 single point (52 atoms, 8 k-points, spin-polarised, cell with vacuum): 9.1 min on 16 vCPUs (Intel Xeon).", "HSE06 single point (104 atoms, 10 k-points, spin-polarised, cell with vacuum): 38 min on 32 vCPUs (Intel Xeon).", "Together these used 111 vCPU-hours.", "These runs were for 3 cuts of its faces together."]}}